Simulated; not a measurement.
{"formula": "K4Na2Si6O15", "space_group": "C2/c", "property": "orbital make-up of the electronic states", "method": {"name": "r²SCAN, with Löwdin's projections of the states", "program": "our DFT code", "known_error": "In our tests on 61 crystals, our DFT code and VASP agreed within 0.05 eV on a centre and 1 point on a share nine times in ten, but another choice of orbitals often changes a share by 10 to 60% of itself, and typically moves a centre by 0.1 eV, or by 0.3 for an early metal's d and 0.7 for a metal's p."}, "notes": ["Our DFT code projects the states on free atoms' orbitals, made orthogonal by Löwdin's method, and our own script averages over energy, so counts and shares are approximate.", "A shell's centre is the mean energy of the middle 80% of its filled states, over all its element's atoms, and its marks are the means around their 10% and 90% points. Its count includes its share of the bonds, so a formally empty shell has one too.", "What a shell has below the lowest energy that is counted, as in the 2s bands of N, O and F, is left out, so its count can be short.", "Energies are from the valence-band top, and states are counted down to −12 eV, or −17 for K 3p. A shell may have gaps between its marks, so its centre is a mean and needn't be a level. Weight in a distant band can pull a mark far out, and the centre too.", "The shares of the highest filled and the lowest empty state are means over any states that are degenerate with them. Those within 0.3 eV can differ, since a flatter band nearby can outweigh that state.", "The remaining notes are on the crystal's structure and ground state.", "The gap in r²SCAN is typically 20 to 30% too narrow, by our tests."], "caution": "Some of these results are doubtful; see the notes after them.", "values": {"filled_shells": {"K 3p": {"electrons_per_atom": 6.0, "centre_eV": -11.34, "lower_mark_eV": -11.6, "upper_mark_eV": -11.2}, "Si 3p": {"electrons_per_atom": 0.9, "centre_eV": -4.41, "lower_mark_eV": -7.5, "upper_mark_eV": -1.1}, "O 2p": {"electrons_per_atom": 5.2, "centre_eV": -2.46, "lower_mark_eV": -6.5, "upper_mark_eV": -0.3}}, "shares_within_0.3_eV_of_the_valence_band_top_percent": {"O 2p": 96, "Si 3p": 2, "the rest": 3}, "shares_within_0.3_eV_of_the_conduction_band_bottom_percent": {"O 2p": 2, "Si 3p": 1, "the rest": 97}, "shares_of_the_highest_filled_state_percent": {"O 2p": 97, "Si 3p": 1, "the rest": 2}, "shares_of_the_lowest_empty_state_percent": {"Si 3p": 1, "the rest": 99}}, "structure": {"cell": {"a": 19.759, "b": 7.329, "c": 12.685, "beta": 117.91}, "sites": [["K", "8f", 0.0634, 0.1257, 0.1686], ["K", "8f", 0.2479, 0.3167, 0.1634], ["Na", "8f", 0.0813, 0.4121, 0.5904], ["Si", "8f", 0.0665, 0.2463, 0.887], ["Si", "8f", 0.1507, 0.1076, 0.5007], ["Si", "8f", 0.1746, 0.4531, 0.3856], ["O", "4e", 0, 0.7249, 0.25], ["O", "8f", 0.0422, 0.3157, 0.9815], ["O", "8f", 0.0867, 0.0254, 0.8961], ["O", "8f", 0.1321, 0.3089, 0.435], ["O", "8f", 0.1441, 0.1144, 0.6194], ["O", "8f", 0.1457, 0.3434, 0.9021], ["O", "8f", 0.1596, 0.4164, 0.2545], ["O", "8f", 0.234, 0.04, 0.5144]], "relaxed_in": "r²SCAN", "starting_structure": "a measured one from the Crystallography Open Database"}, "ground_state": {"method": "r²SCAN", "program": "our DFT code", "energy_above_hull_meV_per_atom": 4, "magnetic_order": "none"}, "notes_on_the_results": {"notes": ["The highest energy at which K 3p holds most of the states is −11.12 eV, and the next band begins 1.90 eV above that.", "The rest of the states lies in shells that aren't named, such as most elements' outer s, or in no orbital, as between the atoms. At the conduction-band bottom it is so large that the named shells are a poor description. Most metals' empty p shells aren't projected on, so their neighbours' counts and shares take in part of that weight."]}, "run_times": {"this_property": ["Our DFT code, r²SCAN single point with density of states (54 atoms, 4×4×4 k-mesh, 9×9×9 k-mesh for the density of states): 8.1 min on 16 vCPUs (Intel Xeon)."]}}